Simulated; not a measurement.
{"formula": "Ca2Cu5Al12", "space_group": "R-3m", "property": "electric field gradients and quadrupole couplings", "method": {"name": "r²SCAN", "program": "dft", "known_error": "In our tests on 74 crystals, 83 quadrupole couplings of various elements lay typically 10% from the measured ones, and within 25% four times in five, though small ones can be far off."}, "notes": ["The gradients are for atoms at rest. Vzz is the tensor's principal value of largest size. A coupling is the size of eQVzz/h, for the isotope's tabulated quadrupole moment Q (Stone, IAEA, INDC(NDS)-0833, 2021). A site's number counts its element's sites in the structure's order."], "caution": "Some of these results are doubtful; see the notes after them.", "structure": {"cell": {"a": 8.983, "c": 13.242}, "sites": [["Ca", "6c", 0, 0, 0.3434], ["Cu", "6c", 0, 0, 0.0982], ["Cu", "9d", 0.5, 0, 0.5], ["Al", "18f", 0.2886, 0, 0], ["Al", "18h", 0.1605, 0.8395, 0.1807]], "relaxed_in": "r²SCAN", "starting_structure": "a calculated one from the Alexandria database"}, "values": {"sites": {"Ca": {"Vzz_1e21_V_per_m2": 0.1, "asymmetry": 0.0, "isotope": "43Ca", "quadrupole_coupling_size_MHz": 0.098, "highest_NQR_line_MHz": 0.021}, "Cu1": {"Vzz_1e21_V_per_m2": -2.09, "asymmetry": 0.0, "Vzz_axis": "along c (towards a neighbouring Cu)", "isotope": "63Cu", "quadrupole_coupling_size_MHz": 11.1, "highest_NQR_line_MHz": 5.56}, "Cu2": {"Vzz_1e21_V_per_m2": -1.29, "asymmetry": 0.44, "Vzz_axis": "at 59° to its shortest bond (to Al)", "isotope": "63Cu", "quadrupole_coupling_size_MHz": 6.85, "highest_NQR_line_MHz": 3.53}, "Al1": {"Vzz_1e21_V_per_m2": -1.64, "asymmetry": 0.8, "isotope": "27Al", "quadrupole_coupling_size_MHz": 5.8, "highest_NQR_line_MHz": 1.58}, "Al2": {"Vzz_1e21_V_per_m2": 1.0, "asymmetry": 0.08, "isotope": "27Al", "quadrupole_coupling_size_MHz": 3.55, "highest_NQR_line_MHz": 1.06}}}, "ground_state": {"method": "r²SCAN", "program": "dft", "energy_above_hull_meV_per_atom": 89, "magnetic_order": "none"}, "notes_on_the_results": {"notes": ["By Löwdin's projections, Cu1's d orbitals hold 9.73 electrons, and dxy + dx²−y² − (dxz + dyz)/2 − dz² is −0.03, with z along the axis of Vzz; Cu2's d orbitals hold 9.70 electrons, and dxy + dx²−y² − (dxz + dyz)/2 − dz² is −0.04, with z along the axis of Vzz. These counts move charge from anions to cations, so they compare only between sites with like neighbours, and to about 0.03 electron. A positive imbalance makes Vzz more positive, but uneven p orbitals, which aren't counted, often outweigh it.", "At Ca, Al1 and Al2, a coarser mesh of k-points may change the gradient by up to a quarter, or by 0.04 × 10²¹ V/m² where it is small.", "Where the asymmetry is near 1, Vzz's sign and axis say little."]}, "run_times": {"this_property": ["r²SCAN single point with electric field gradients, 2 runs (19 atoms): 7 s (400 k-points) and 28 s (720 k-points) on 16 vCPUs.", "r²SCAN single point (19 atoms, 400 k-points): 22 s on 16 vCPUs (Intel Xeon).", "Together these used 15 vCPU-minutes."]}}